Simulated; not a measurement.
{"title": "Selective deposition: binding and first reactions of SiMe₃(NMe₂) [(dimethylamino)trimethylsilane] on Mo(110), with half a layer of O in threefold hollows (2×1)", "notation": "A star marks what is bound to the surface. Me is methyl and NMe₂ is dimethylamido.", "series": [{"series": "Selective deposition: SiMe₃(NMe₂) [(dimethylamino)trimethylsilane] on each surface", "what_changes": "the surface"}, {"series": "Selective deposition: each inhibitor on Mo(110), with half a layer of O in threefold hollows (2×1)", "what_changes": "the inhibitor"}], "method": {"slab": "The slab was cut from the bulk crystal, with 4 atomic layers. The lowest 2 are held at the bulk's places. For this record DFT relaxed all but the 32 held atoms of the slab's 72 (Mo₆₄O₈), in a periodic cell of 10.89 by 10.89 Å at 109° (1.12 nm²) that is 27.5 Å high.", "dft": "Plane-wave PAW DFT, with a cutoff of 540 eV (around which the plane waves fade out), a 3×3 mesh of k-points centred on Γ, Gaussian smearing of 0.2 eV and a dipole correction. Each gas is one molecule in a box, at the same cutoff. Structures were converged on r²SCAN+rVV10's own forces, to 0.03 eV/Å unless a doubt says otherwise, by our optimiser, in which a learned potential only chooses the next point. Each energy is then a single point with a search for lower electronic states, magnetic ones included. The values in optB88-vdW, rev-vdW-DF2 and RPBE are such single points on r²SCAN+rVV10's structures, and not those methods' own minima or saddles. RPBE has no dispersion term, so can put a state that dispersion binds, as it does a large adsorbed molecule, far too high.", "search_for_poses": "Poses of the whole molecule were proposed by the learned potential PET-MAD-S 1.6.0 and another learned potential, from 240 starts and by brief heating. DFT relaxed 6 of the lowest. The bound state is the lowest that stayed whole, of those and of the reactions' own starts, and a lower one may exist.", "search_for_reactions": "The sorts of reaction were chosen by rule, from the molecule's groups and the face's sites. Each was searched with the potential PET-MAD (PET-MAD-S 1.6, learned from r²SCAN without spin), with D3(BJ) added, from many docked starts at a few sites of each kind and from the lowest poses, by climbing from half-made bonds and by driving them. DFT followed the likeliest paths of the likeliest sorts, going by their tops and by how firmly their products are held. A product is its own path's, and a lower one may lie at another site. A saddle has a negative curvature in DFT, and was followed down on both sides. No barrier was searched for between the gas, the bound state and a path's own start. A lower path, or another reaction altogether, may exist.", "warnings": "The optimiser's points go through the program's interface for dynamics, which can warn of a trajectory's energy whenever the search jumps to an unrelated structure. A real change of electronic state at a given structure shows against its single point, and is then listed as a doubt.", "states": "All of these are r²SCAN+rVV10's, unless a key names another method. An atom's number is its place in the cell, and a bonded neighbour is any atom within about 1.3 times the sum of the covalent radii, which at a saddle can be a mere contact. Energies count from the surface before the step, with any arriving gas far away. An imaginary wavenumber is from DFT's curvature along a direction that the optimiser's model gave, so its size is a lower limit. Where a molecule has no bound empty level, its LUMO is a state of its box. A d band's centre is taken from 10 eV below the Fermi level to 5 eV above. The dipole is the whole cell's, and is positive where its positive end is on top. Lists of vibrations hold the other atoms still, and so can give a smaller imaginary one. Positions are those of the molecule and the atoms that hold it, with the vacuum along +z."}, "known_errors": ["This method's transition states missed our check against measurements: r²SCAN+rVV10 put 18 of 19, mostly of small molecules on silicon and metals, lower against the gas than experiments do, and was off by 0.38 eV on average (76% of their mean size, or 3.7 decades in a rate at 250 °C), and rev-vdW-DF2 by 0.30 eV (59%). A second check judged r²SCAN+rVV10's mean errors by pass marks that we fixed beforehand. Its measurements are mostly of small molecules, and its desorptions mostly of weakly bound ones, near 200 K. The 55 free-energy barriers to desorption from metals were 22% off, mostly too high, which passes, but is no better than guessing one value for all (rev-vdW-DF2 was 30% off, mostly too low, and misses). Without Au and Ag r²SCAN+rVV10's error is 32%, which would miss. The 31 on bare oxides and graphite were 18% off, which passes (rev-vdW-DF2 was 29% off, and misses). The 20 prefactors of desorption were 1.5 decades off, mostly too high, which only just passes, but is no better than guessing one value for all. The 16 free-energy barriers to a first reaction on metals were 26% off, mostly too low, which misses (rev-vdW-DF2 was 26% off, mostly too low, and misses). The 14 free-energy barriers to a layer's decomposition on metals were 51% off, mostly too high, which misses, and is no better than guessing one value for all (rev-vdW-DF2 was 50% off, and misses). The worst was four times too high, in a perfect layer that left its fragments no free site, and 3 more layers gave no value. The 10 chances that a precursor reacts at a collision were 4.2 decades off, too high in 8, which misses, and is no better than guessing one value for all (rev-vdW-DF2 was 4.0 decades off, too high in 8, and misses). About half of those references are our estimates from the dose that saturates a face, whereas the calculation is for its best site. The 12 chances that H₂ or CH₄ reacts at a collision with a metal were 1.6 decades off, too high in 12, which passes (rev-vdW-DF2 was 1.0 decades off, too high in 10, and passes). The 43 full layers' densities were 27% off, which misses. On metals the outcome was right for 42 of 43 molecules that react on heating, and 18 of 27 that leave whole, which misses. Another 5 of its slowest cases hadn't ended. No rate was checked for a precursor of Mo, Ru or Hf, on a native oxide, or for any precursor on a layer.", "In r²SCAN+rVV10, 39 bound states moved by 0.02 eV on average (1% of the binding), and by 0.2 eV at most. The tops of 34 fastest reactions moved by 0.11 eV (11% of the barrier): four were lower by 0.1 to 0.5 eV, and three were higher, the worst by 0.8 and 1.2 eV. Once a slower reaction's top fell by 0.5 eV, which made it the fastest. Both searches share their potentials and their rules for sites, so they can miss the same path.", "Outside the rates, energies are electronic ones, extrapolated to no smearing, with no zero-point, thermal or entropy terms and no spin–orbit coupling. They hold for this slab and coverage, and the slab's size wasn't varied for this case.", "The face is one ideal slab, without steps, defects or impurities other than any that its description names, and it carries one such molecule in each cell.", "These are calculated steps on ideal slabs, and no forecast of whether or where a film grows, even where the methods agree. A rule that we built on such steps called 22 of 50 published cases of selective deposition rightly (44%), where always saying “no selectivity” gets 25."], "doubts": ["The pattern of O is borrowed from W(110)."], "binding": {"value": {"quantity": "adsorption energy, which is negative where it binds. With its sign turned it's the barrier to desorption, if none lies in the way of adsorption", "eV": {"r²SCAN+rVV10": -0.93, "optB88-vdW": -0.9, "rev-vdW-DF2": -0.72, "RPBE": 0.86}, "agreement": "The slab's 3 methods with dispersion agree on the sign, and span 0.21 eV, or 23% of r²SCAN+rVV10's value. RPBE, without dispersion, has the opposite sign to r²SCAN+rVV10."}, "relaxed_poses_above_the_lowest_in_r²SCAN+rVV10_eV": "0.00, 0.02, 0.02, 0.03, 0.05, 0.05. These are the relaxations' own energies, before any search for a lower magnetic state.", "held_by": "no bond or hydrogen bond, going by distances", "shortest_distances_Å": {"its N to the face's Mo": 2.72}, "its_most_stretched_bond": "Si–N, by 5%", "states": {"the surface alone": {"bonded_neighbours_Å": {"Mo53": "O68 2.04, O65 2.05, 10 Mo at 2.60 to 3.17", "Mo57": "O69 2.02, 10 Mo at 2.60 to 3.18"}, "bader_charges_e": {"Mo53": 0.62, "Mo57": 0.37}, "work_function_eV": 5.17, "d_band_centres_from_the_fermi_level_eV": {"Mo53": -0.45, "Mo57": -0.53}, "dipole_e_Å": -0.25}, "the free molecule": {"bonded_neighbours_Å": {"Si73": "N87 1.73, C74 1.87, C78 1.87, C82 1.88", "N87": "C86 1.45, C88 1.45, Si73 1.73", "H94": "C88 1.10"}, "bader_charges_e": {"Si73": 3.02, "N87": -1.51, "H94": -0.01}, "homo_lumo_gap_eV": {"r²SCAN+rVV10": 4.76}}, "the bound molecule": {"bonded_neighbours_Å": {"Mo53": "O68 2.05, O65 2.06, 10 Mo at 2.57 to 3.30", "Mo57": "O69 2.03, 10 Mo at 2.57 to 3.16", "Si73": "N87 1.83, C78 1.86, C74 1.86, C82 1.88", "N87": "C88 1.48, C86 1.48, Si73 1.83", "H94": "C88 1.10"}, "bader_charges_e": {"Mo53": 0.76, "Mo57": 0.38, "Si73": 2.98, "N87": -1.4, "H94": -0.01, "sum over the atoms from the gas": 0.1}, "work_function_eV": 4.19, "dipole_e_Å": 0.36}}, "vibrations": {"method": "r²SCAN+rVV10, harmonic, with imaginary wavenumbers written as negative", "moving_atoms": "C5H15NSi", "zero_point_energy_less_the_reactants_eV": 0.07, "wavenumbers_per_cm": [3138, 3109, 3105, 3096, 3092, 3089, 3088, 3080, 3026, 3025, 3019, 3016, 3006, 2967, 2956, 1505, 1493, 1479, 1469, 1462, 1456, 1451, 1446, 1443, 1433, 1432, 1418, 1281, 1271, 1265, 1235, 1160, 1130, 1101, 1035, 910, 854, 852, 848, 780, 759, 692, 684, 676, 658, 565, 424, 355, 346, 308, 304, 268, 259, 236, 232, 223, 212, 204, 193, 154, 130, 100, 73, 60, 49, 44]}, "positions_Å": "Mo53 6.43 5.13 12.87; Mo57 8.99 5.20 12.62; Si73 5.58 5.32 16.64; C74 4.83 7.01 16.78; H75 4.51 7.45 15.83; H76 3.94 6.92 17.41; H77 5.50 7.71 17.28; C78 4.31 4.01 16.26; H79 3.63 3.97 17.12; H80 4.75 3.02 16.14; H81 3.71 4.23 15.38; C82 6.24 4.89 18.34; H83 6.54 3.84 18.44; H84 5.44 5.06 19.06; H85 7.09 5.51 18.66; C86 7.75 6.61 15.76; N87 7.03 5.34 15.52; C88 7.94 4.23 15.85; H89 7.17 7.45 15.37; H90 8.73 6.59 15.27; H91 7.93 6.79 16.83; H92 7.42 3.27 15.72; H93 8.31 4.30 16.88; H94 8.82 4.24 15.20"}, "reactions": [{"sort": "scission of one of its C–H bonds on the face's metal atoms", "equation": "SiMe₃(NMe₂) → C₅H₁₄NSi* + H*, by C–H scission, on the face's metal atoms", "reacting_bonds": {"where_the_path's_search_began": "at a C bonded to three H and one N, with the molecule's H brought to a Mo atom bonded to ten Mo and two O, and its C to a Mo atom bonded to ten Mo and one O", "bonds_to_break": ["C86–H90"], "pairs_that_the_search_drew_together": ["H90–Mo64", "C86–Mo49"]}, "outcome": "One saddle was found on the path. The product has a lower form, which a learned potential found and DFT relaxed, and the way to it wasn't calculated. The reaction energy is that form's.", "values": [{"quantity": "barrier, from the bound molecule to the highest saddle", "eV": {"r²SCAN+rVV10": 0.48, "optB88-vdW": 0.38, "rev-vdW-DF2": 0.33, "RPBE": 0.02}, "agreement": "The slab's 3 methods with dispersion span 0.15 eV, or 31% of r²SCAN+rVV10's value."}, {"quantity": "energy of the highest saddle, from the reactants apart", "eV": {"r²SCAN+rVV10": -0.45, "optB88-vdW": -0.52, "rev-vdW-DF2": -0.4, "RPBE": 0.87}, "agreement": "The slab's 3 methods with dispersion agree on the sign, and span 0.12 eV, or 27% of r²SCAN+rVV10's value. RPBE, without dispersion, has the opposite sign to r²SCAN+rVV10."}, {"quantity": "reaction energy with all the products on the surface, from the reactants apart", "eV": {"r²SCAN+rVV10": -0.57, "optB88-vdW": -0.61, "rev-vdW-DF2": -0.5, "RPBE": 0.82}, "agreement": "The slab's 3 methods with dispersion agree on the sign, and span 0.11 eV, or 19% of r²SCAN+rVV10's value. RPBE, without dispersion, has the opposite sign to r²SCAN+rVV10."}], "states": [{"state": "the path's start", "is": "a minimum", "energy_eV": -0.86, "lengths_Å": {"C86–H90": 1.16, "H90–Mo64": 2.64, "C86–Mo49": 4.41}, "bonded_neighbours_Å": {"Mo49": "O65 2.03, 10 Mo at 2.60 to 3.18", "Mo64": "O72 2.05, O71 2.05, 10 Mo at 2.60 to 3.18", "C86": "H89 1.09, H91 1.10, H90 1.16, N87 1.41", "H90": "C86 1.16"}, "bader_charges_e": {"Mo49": 0.36, "Mo64": 0.63, "C86": 0.43, "H90": -0.11, "sum over the atoms from the gas": 0.13}, "work_function_eV": 4.35, "dipole_e_Å": 0.26}, {"state": "the saddle", "is": "a saddle", "energy_eV": -0.45, "lengths_Å": {"C86–H90": 1.98, "H90–Mo64": 2.0, "C86–Mo49": 4.13}, "imaginary_wavenumber_per_cm": 345, "bonded_neighbours_Å": {"Mo49": "O65 2.05, 10 Mo at 2.60 to 3.19", "Mo64": "H90 2.00, O72 2.04, O71 2.09, 10 Mo at 2.62 to 3.18", "C86": "H89 1.08, H91 1.08, N87 1.31", "H90": "Mo52 1.88, Mo64 2.00"}, "bader_charges_e": {"Mo49": 0.4, "Mo64": 0.71, "C86": 0.61, "H90": -0.4, "sum over the atoms from the gas": 0.22}, "work_function_eV": 3.25, "dipole_e_Å": 0.94, "other_bonds_since_the_reactants": "Mo52–H90 formed"}, {"state": "the path's end", "is": "a minimum", "energy_eV": -0.45, "lengths_Å": {"C86–H90": 2.33, "H90–Mo64": 2.04, "C86–Mo49": 4.26}, "bonded_neighbours_Å": {"Mo49": "O65 2.07, H90 2.07, 10 Mo at 2.60 to 3.20", "Mo64": "H90 2.04, O72 2.04, O71 2.08, 10 Mo at 2.63 to 3.20", "C86": "H89 1.08, H91 1.08, N87 1.30", "H90": "Mo52 1.87, Mo64 2.04, Mo49 2.07"}, "bader_charges_e": {"Mo49": 0.43, "Mo64": 0.71, "C86": 0.61, "H90": -0.44, "sum over the atoms from the gas": 0.19}, "work_function_eV": 3.18, "dipole_e_Å": 0.98, "other_bonds_since_the_reactants": "Mo49–H90 and Mo52–H90 formed"}, {"state": "the settled product", "bonded_neighbours_Å": {"Mo49": "O65 2.06, H90 2.10, 10 Mo at 2.60 to 3.21", "Mo64": "H90 2.04, O72 2.04, O71 2.07, 10 Mo at 2.64 to 3.19", "C86": "H89 1.08, H91 1.08, N87 1.32", "H90": "Mo52 1.87, Mo64 2.04, Mo49 2.10"}, "bader_charges_e": {"Mo49": 0.45, "Mo64": 0.71, "C86": 0.53, "H90": -0.45}, "work_function_eV": 3.48, "dipole_e_Å": 0.8}], "vibrations_at_its_top": {"method": "r²SCAN+rVV10, harmonic, with imaginary wavenumbers written as negative", "moving_atoms": "C5H15NSi", "zero_point_energy_less_the_reactants_eV": -0.11, "wavenumbers_per_cm": [3227, 3132, 3110, 3108, 3107, 3102, 3101, 3099, 3095, 3075, 3027, 3020, 3015, 2999, 1564, 1494, 1475, 1458, 1454, 1452, 1444, 1438, 1429, 1420, 1415, 1324, 1287, 1277, 1274, 1271, 1142, 1121, 1051, 966, 907, 866, 863, 839, 774, 770, 740, 698, 695, 679, 660, 600, 408, 404, 322, 241, 228, 218, 201, 197, 186, 167, 162, 136, 103, 83, 64, 51, 46, 26, 17, -350]}, "positions_Å": {"the saddle": "Mo49 3.51 5.24 12.60; Mo52 4.44 2.63 12.67; Mo64 1.82 2.55 12.69; Si73 3.14 4.92 17.23; C74 4.98 4.98 17.03; H75 5.28 4.97 15.98; H76 5.34 5.93 17.45; H77 5.49 4.17 17.55; C78 2.27 6.29 16.34; H79 2.43 7.23 16.88; H80 1.19 6.13 16.25; H81 2.69 6.42 15.34; C82 2.62 4.81 19.01; H83 1.53 4.81 19.13; H84 3.00 5.69 19.55; H85 3.02 3.92 19.50; C86 3.36 2.58 15.77; N87 2.59 3.34 16.50; C88 1.19 2.94 16.70; H89 4.42 2.81 15.69; H90 3.21 3.30 13.92; H91 3.00 1.61 15.45; H92 0.53 3.76 16.42; H93 1.03 2.70 17.76; H94 0.96 2.08 16.08", "the settled product": "Mo49 3.50 5.24 12.63; Mo52 4.44 2.63 12.66; Mo64 1.80 2.54 12.68; Si73 4.77 2.59 17.22; C74 6.51 2.10 16.87; H75 7.18 2.82 17.35; H76 6.76 1.11 17.26; H77 6.73 2.10 15.80; C78 4.33 4.31 16.72; H79 3.25 4.49 16.77; H80 4.67 4.54 15.71; H81 4.81 5.02 17.40; C82 4.37 2.30 19.02; H83 3.39 2.67 19.31; H84 5.11 2.83 19.63; H85 4.43 1.24 19.29; C86 4.06 0.41 15.63; N87 3.66 1.44 16.34; C88 2.23 1.66 16.53; H89 5.13 0.22 15.54; H90 3.22 3.50 13.78; H91 3.35 -0.37 15.37; H92 2.04 1.95 17.56; H93 1.67 0.76 16.28; H94 1.88 2.46 15.86"}}, {"sort": "scission of its Si–NMe₂ bond", "equation": "SiMe₃(NMe₂) → SiMe₃* + NMe₂*", "reacting_bonds": {"where_the_path's_search_began": "with the molecule's Si brought to a Mo atom bonded to ten Mo and two O, and its N to a Mo atom bonded to ten Mo and one O", "bonds_to_break": ["Si73–N87"], "pairs_that_the_search_drew_together": ["Si73–Mo53", "N87–Mo49"]}, "outcome": "One saddle was found on the path.", "values": [{"quantity": "barrier, from the bound molecule to the highest saddle", "eV": {"r²SCAN+rVV10": 0.58, "optB88-vdW": 0.59, "rev-vdW-DF2": 0.57, "RPBE": 0.98}, "agreement": "The slab's 3 methods with dispersion span 0.02 eV, or 3% of r²SCAN+rVV10's value."}, {"quantity": "energy of the highest saddle, from the reactants apart", "eV": {"r²SCAN+rVV10": -0.35, "optB88-vdW": -0.31, "rev-vdW-DF2": -0.16, "RPBE": 1.84}, "agreement": "The slab's 3 methods with dispersion agree on the sign, and span 0.19 eV, or 54% of r²SCAN+rVV10's value. RPBE, without dispersion, has the opposite sign to r²SCAN+rVV10."}, {"quantity": "reaction energy with all the products on the surface, from the reactants apart", "eV": {"r²SCAN+rVV10": -1.7, "optB88-vdW": -1.6, "rev-vdW-DF2": -1.45, "RPBE": 0.5}, "agreement": "The slab's 3 methods with dispersion agree on the sign, and span 0.25 eV, or 15% of r²SCAN+rVV10's value. RPBE, without dispersion, has the opposite sign to r²SCAN+rVV10."}], "states": [{"state": "the saddle", "is": "a saddle", "energy_eV": -0.35, "lengths_Å": {"Si73–N87": 2.17, "Si73–Mo53": 3.44, "N87–Mo49": 2.25}, "imaginary_wavenumber_per_cm": 44, "bonded_neighbours_Å": {"Mo49": "O65 2.15, N87 2.25, 10 Mo at 2.58 to 3.34", "Mo53": "O68 2.05, O65 2.09, 10 Mo at 2.58 to 3.16", "Si73": "O65 1.87, C78 1.88, C82 1.90, C74 1.93, N87 2.17", "N87": "C86 1.47, C88 1.48, Si73 2.17, Mo49 2.25"}, "bader_charges_e": {"Mo49": 0.58, "Mo53": 0.57, "Si73": 2.96, "N87": -1.23, "sum over the atoms from the gas": 0.26}, "work_function_eV": 4.5, "dipole_e_Å": 0.16, "other_bonds_since_the_reactants": "O65–Si73 formed"}, {"state": "the path's end", "is": "a minimum", "energy_eV": -1.7, "lengths_Å": {"Si73–N87": 4.0, "Si73–Mo53": 3.36, "N87–Mo49": 2.16}, "bonded_neighbours_Å": {"Mo49": "N87 2.16, O65 2.46, 10 Mo at 2.56 to 3.30", "Mo53": "O68 2.06, O65 2.13, 10 Mo at 2.58 to 3.15", "Si73": "O65 1.71, C82 1.86, C74 1.86, C78 1.87", "N87": "C88 1.46, C86 1.47, Mo49 2.16, Mo61 2.19"}, "bader_charges_e": {"Mo49": 0.49, "Mo53": 0.5, "Si73": 3.02, "N87": -1.15, "sum over the atoms from the gas": 0.4}, "work_function_eV": 3.98, "dipole_e_Å": 0.49, "other_bonds_since_the_reactants": "Mo61–N87 and O65–Si73 formed, and Mo49–O65 parted"}]}], "other_sorts_that_were_searched": [{"sort": "scission of one of its C–H bonds at the face's O", "equation": "SiMe₃(NMe₂) → C₅H₁₄NSi* + H*, by C–H scission, with the H going to the face's O", "outcome": "The potential ranked it behind those above, so DFT didn't follow it."}], "rates": {"about": "Rates are by transition-state theory, from each named method's energies on r²SCAN+rVV10's structures, with a value for each temperature. The spread is the range of the methods' logarithms. rev-vdW-DF2 and optB88-vdW are close kin, so their agreement shows little. Gases are ideal, with their translation, rigid rotation, symmetry number and spin. Calculated vibrations are r²SCAN+rVV10's harmonic ones, of the whole molecule and of the surface's light atoms that it engages. A small imaginary one counts as real, and any under 50 cm⁻¹ is raised to that. Every site is taken to cover 0.2 nm², to match the calculated one, to ignore its neighbours and to trap each molecule that strikes it while it's empty. Desorption follows from that by detailed balance. “At once” marks a constant over kT/h, about 10¹³ s⁻¹, where this theory fails and no spread is given. A reaction's rate is how fast an unreacted site is converted for good, if that were its only reaction. A product can fall back until its by-product leaves, or until a further step uses it up, which is assumed to take a second. Only the time that a site spends unreacted is counted, so a rate can exceed that step's. An H atom that splits off an arriving molecule on a metal is assumed not to return. The rate includes the wait for a molecule, so it can't exceed the collisions, and methods that all reach that limit may still differ on the barrier. Tunnelling, other conformers and a weakly bound molecule's free gliding are left out, so the spread isn't the whole error. These are single steps on an ideal face, and not rates of growth.", "celsius": [150, 250, 350, 450], "gas_pressure_Pa": 10, "log10_collisions_with_a_site_per_second": [4.4, 4.3, 4.3, 4.3], "the_whole_molecule": {"vibrations": "calculated", "entropy_of_adsorption_J_per_mol_K_at_250_C_and_1_bar": -211, "desorption": {"log10_prefactor_per_second_at_250_C": 19.1, "arrhenius_activation_energy_eV_at_250_C": {"r²SCAN+rVV10": 0.81, "optB88-vdW": 0.79}, "log10_rate_constant_per_second": {"r²SCAN+rVV10": [9.4, 11.3, 12.5, "at once"], "rev-vdW-DF2": [11.9, "at once", "at once", "at once"], "optB88-vdW": [9.7, 11.5, 12.7, "at once"], "spread": [2.5, null, null, null]}}, "log10_share_of_sites_taken_if_it_did_not_react": {"r²SCAN+rVV10": [-5.0, -6.9, -8.2, -9.1], "rev-vdW-DF2": [-7.5, -8.9, -9.9, -10.6], "optB88-vdW": [-5.4, -7.2, -8.4, -9.3], "spread": [2.5, 2.0, 1.7, 1.5]}}, "reactions": [{"equation": "SiMe₃(NMe₂) → C₅H₁₄NSi* + H*, by C–H scission, on the face's metal atoms", "note": "By r²SCAN+rVV10 at 150 °C its H could return within a second, so its rate holds only if that H is carried off.", "vibrations": "calculated", "over_its_transition_state_from_the_bound_molecule": {"log10_prefactor_per_second_at_250_C": 14.7, "arrhenius_activation_energy_eV_at_250_C": {"r²SCAN+rVV10": 0.36, "rev-vdW-DF2": 0.21, "optB88-vdW": 0.27}, "log10_rate_constant_per_second": {"r²SCAN+rVV10": [10.4, 11.2, 11.8, 12.2], "rev-vdW-DF2": [12.3, 12.7, 13.1, "at once"], "optB88-vdW": [11.6, 12.2, 12.6, 12.9], "spread": [1.9, 1.5, 1.3, null]}}, "log10_reverse_rate_constant_per_second": {"r²SCAN+rVV10": [12.0, 12.3, 12.5, 12.6], "rev-vdW-DF2": [12.2, 12.5, 12.6, 12.8], "optB88-vdW": [12.3, 12.5, 12.7, 12.8], "spread": [0.3, 0.2, 0.2, 0.2]}, "log10_chance_that_a_colliding_molecule_reacts_before_it_leaves": {"r²SCAN+rVV10": [0.0, -0.4, -0.9, -1.3], "rev-vdW-DF2": [-0.2, -0.7, -1.3, -1.7], "optB88-vdW": [0.0, -0.1, -0.5, -0.9], "spread": [0.2, 0.6, 0.8, 0.8]}, "log10_rate_per_site_per_second_if_it_were_the_only_reaction": {"r²SCAN+rVV10": [4.3, 4.0, 3.4, 3.0], "rev-vdW-DF2": [4.2, 3.6, 3.0, 2.6], "optB88-vdW": [4.4, 4.2, 3.8, 3.4], "spread": [0.2, 0.6, 0.8, 0.8]}}, {"equation": "SiMe₃(NMe₂) → SiMe₃* + NMe₂*", "note": "By r²SCAN+rVV10 at 350 °C its product mostly falls back, so its rate rests on the assumed further step, and would be higher if that is quicker.", "vibrations": "calculated", "over_its_transition_state_from_the_bound_molecule": {"log10_prefactor_per_second_at_250_C": 11.7, "log10_rate_constant_per_second": {"r²SCAN+rVV10": [5.0, 6.3, 7.1, 7.8], "rev-vdW-DF2": [5.1, 6.4, 7.2, 7.9], "optB88-vdW": [4.9, 6.2, 7.1, 7.7], "spread": [0.2, 0.2, 0.1, 0.2]}}, "log10_rate_per_site_per_second_if_it_were_the_only_reaction": {"r²SCAN+rVV10": [0.0, -0.7, -2.1, -3.9], "rev-vdW-DF2": [-2.3, -2.6, -4.1, -5.6], "optB88-vdW": [-0.5, -1.1, -2.9, -4.6], "spread": [2.3, 1.9, 2.0, 1.7]}}]}, "run_times": ["placing of the adsorbate's starts, by geometry alone: 6 s on 4 vCPUs (AMD EPYC).", "relaxations with a learned potential, and not DFT, 2 runs (94 atoms): 3 to 43 s each on one shared H100.", "anneals by molecular dynamics, and relaxations with a learned potential, and not DFT, 3 runs (94 atoms): 43 to 87 s each on one shared H100.", "search for poses with the learned potential PET-MAD-S 1.6.0 and D3 (94 atoms): 1,304 s on 16 vCPUs (AMD EPYC).", "r²SCAN+rVV10 relaxation, with the learned potential PET-MAD choosing the steps, 12 runs (72 to 94 atoms): 155 to 1,331 s each on 16 vCPUs (AMD EPYC, Intel Xeon).", "r²SCAN+rVV10 single point, with a search for lower electronic states, 13 runs (72 to 94 atoms): 606 to 2,076 s each on 16 vCPUs (AMD EPYC, Intel Xeon).", "r²SCAN+rVV10 relaxation of a molecule in the DFT code, with the learned potential PET-MAD choosing the steps (22 atoms): 37 s on 8 vCPUs (AMD EPYC).", "r²SCAN+rVV10 single point of a molecule in the DFT code, with a search for lower electronic states (22 atoms): 38 s on 8 vCPUs (AMD EPYC).", "search for the step's paths with the learned potential PET-MAD and D3(BJ), 3 runs (94 atoms): 2,355 to 2,827 s each on 16 vCPUs (AMD EPYC).", "r²SCAN+rVV10 search for saddles and their ends in the DFT code, with the learned potential PET-MAD choosing the steps, 2 runs (94 atoms): 1,884 to 10,640 s each on 32 vCPUs (AMD EPYC, Intel Xeon).", "rev-vdW-DF2 single point, with a search for lower electronic states, 3 runs (72 to 94 atoms): 318 to 429 s each on 16 vCPUs (AMD EPYC).", "optB88-vdW single point, with a search for lower electronic states, 3 runs (72 to 94 atoms): 352 to 1,385 s each on 16 vCPUs (AMD EPYC, Intel Xeon).", "RPBE single point, with a search for lower electronic states, 3 runs (72 to 94 atoms): 279 to 774 s each on 16 vCPUs (AMD EPYC, Intel Xeon).", "rev-vdW-DF2 single point of a molecule in the DFT code, with a search for lower electronic states (22 atoms): 22 s on 8 vCPUs (AMD EPYC).", "optB88-vdW single point of a molecule in the DFT code, with a search for lower electronic states (22 atoms): 22 s on 8 vCPUs (AMD EPYC).", "RPBE single point of a molecule in the DFT code, with a search for lower electronic states (22 atoms): 19 s on 8 vCPUs (AMD EPYC).", "rev-vdW-DF2 single points on 3 structures in the DFT code, with a search for lower electronic states, 2 runs (94 atoms): 1,165 to 3,463 s each on 16 vCPUs (AMD EPYC, Intel Xeon).", "optB88-vdW single points on 3 structures in the DFT code, with a search for lower electronic states, 2 runs (94 atoms): 1,579 to 5,977 s each on 16 vCPUs (AMD EPYC, Intel Xeon).", "RPBE single points on 3 structures in the DFT code, with a search for lower electronic states, 2 runs (94 atoms): 1,465 to 1,634 s each on 16 vCPUs (AMD EPYC, Intel Xeon).", "r²SCAN+rVV10 force constants by finite differences in the DFT code, 11 runs (72 to 94 atoms): 318 to 11,626 s each on 16 vCPUs (AMD EPYC, Intel Xeon).", "r²SCAN+rVV10 force constants by finite differences in the DFT code (22 atoms): 930 s on 8 vCPUs (AMD EPYC)."]}